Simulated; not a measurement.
{"formula": "WMoFeB2", "space_group": "Imm2", "property": "magnetocrystalline anisotropy and orbital moments", "method": {"name": "r²SCAN with spin–orbit coupling, in the projected form, by second variation, summed by tetrahedra", "program": "dft", "known_error": "On 20 ferromagnetic metals in our tests, given their measured structures and orders, it had the measured easy direction for 16 and the anisotropy constant within a factor of two for 10, but another order can reverse its sign. r²SCAN has no unique form for spins that can tilt. On 60 random magnets with small cells, in the DFT code but with smearing, older PAW data and coarser k-meshes, the spin–orbit part in its multicollinear form, which we trust less, differed from the projected form's by a median of 21%, and had the other sign for 6. In the projected form, second variation came within 10% of self-consistent runs for 56 of the 58 of those that had both."}, "notes": ["With so heavy an element, second variation can be a third off a self-consistent result.", "The anisotropy is for 0 K, and includes the dipolar energy. We haven't tested the orbital moments against measurements.", "The remaining notes are on the crystal's structure and ground state.", "r²SCAN puts the magnetic metals Cr, Fe and Co too low in energy beside many of their compounds, so one that has been made can seem unstable, most of all where that element is among its competing phases.", "r²SCAN can give a metal moments that are too large, or that the real one lacks, and can choose the wrong order."], "caution": "The crystal's structure or ground state is in some doubt; see the notes after the results.", "values": {"anisotropy_constant_MJ_per_m3": 2.62, "anisotropy_energy_meV_per_magnetic_atom": 0.84, "easy_axis": "a", "hard_axis": "[0 1 −0.14]", "direction_is_clear_of_the_k_point_error": true, "orbital_moments_μB": {"spins along a": {"W": -0.007, "Mo": -0.005, "Fe": 0.109}, "spins along [013]": {"W": -0.006, "Mo": -0.004, "Fe": 0.073}}}, "structure": {"cell": {"a": 3.12, "b": 4.643, "c": 7.141}, "sites": [["W", "2a", 0, 0, 0], ["Mo", "2a", 0, 0, 0.4066], ["Fe", "2b", 0, 0.5, 0.204], ["B", "4d", 0, 0.3035, 0.7036]], "relaxed_in": "r²SCAN", "starting_structure": "a calculated one from the Open Quantum Materials Database"}, "ground_state": {"method": "r²SCAN", "program": "dft", "energy_above_hull_meV_per_atom": 26, "magnetic_order": "antiferromagnetic"}, "notes_on_the_results": {"notes": ["In the calculated order, spins are parallel out to 3.12 Å, and opposed in half of the Fe–Fe pairs at 4.54 Å and in all at 4.64 Å. The real crystal's pattern can be another.", "Spin–orbit coupling is added to the collinear state by second variation. In r²SCAN the spin moments within atomic spheres are W ±0.03, Mo ±0.08, Fe ±1.73 μB.", "The easiest direction is a. Spins along [013] cost 0.84 meV per magnetic atom more, and along [0 1 −0.14], the hardest, 1.31. The barrier between the first two is K = 2.62 MJ/m³, to within about 0.06 from the k-points and how they are summed. The order has less symmetry than the crystal, and this is for the domain whose spins are reversed by the shortest step along [111] and kept by that along [1 1 −1].", "In meV per magnetic atom, the energy along [013] less that along a is made of +0.83 from spin–orbit coupling in second variation with smearing, +0.00 from removing the smearing and +0.02 from the dipolar fields between the atoms (without a sample's shape). Half the change in each element's spin–orbit energy is W +0.80, Mo +0.25, Fe −0.23, B +0.00. That splits what two elements cause together equally between them, and would add up to the first part if second order were exact.", "Orbital moments are means over a site's atoms, projected on orthogonalised (Löwdin) atomic orbitals, in second variation, and positive where parallel to the atom's spin.", "The dipolar part is summed over the spin density of the run without spin–orbit coupling. It leaves out each atom's field on itself, taking an atom to be all the points that lie nearest to it.", "In its projected form, r²SCAN sees the spin density only along the direction that is being tested, so a tilt of the spins away from that direction has no exchange field.", "The finest k-mesh has 3,200 points. The directions' energies are summed on it by tetrahedra, which have no smearing but converge more slowly with the k-mesh. The density, the spin and orbital moments and the elements' shares have a Gaussian smearing of 0.1 eV. The PAW data and the cutoff, of 561 eV, are the defaults of the DFT code.", "The remaining notes are on the crystal's structure and ground state.", "In its magnetic order, a distortion strains the crystal by up to 0.3% and shifts atoms by up to 0.01 Å, which is averaged out in the structure that is given."]}, "run_times": {"this_property": ["r²SCAN single point (10 atoms, 400 k-points, spin-polarised): 40 s on 4 vCPUs (Intel Xeon).", "NumPy and SciPy, dipolar sum over the spin density: 4 s on 4 vCPUs (Intel Xeon).", "r²SCAN single point with force-theorem magnetic anisotropy, continued from the converged state (10 atoms, 400 k-points, 3,200-point k-mesh for the non-self-consistent bands, spin-polarised): 12 min on 4 vCPUs (Intel Xeon).", "Together these used 51 vCPU-minutes."]}}